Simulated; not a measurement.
{"formula": "SrIrPdGa2", "space_group": "I-4m2", "property": "Bader charges", "method": {"name": "r²SCAN, with Bader's analysis of the density", "program": "our DFT code", "known_error": "In our tests on over 100 crystals, our DFT code's and VASP's mean charges of an element differed by 0.01 e in the median, and by about 0.3 e at most, in perchlorates, where our DFT code's match a calculation with all the electrons."}, "notes": ["A Bader charge is not an oxidation state: in a salt it's usually smaller, and in an alloy it also counts how the atoms share the space.", "Our own script averages the atoms' charges, and gives any maximum of the density on a bond between two like atoms of a non-metal or metalloid to those atoms.", "Electrons between the atoms, as in an electride, count as an atom's unless the density has a maximum there.", "The values leave out spin–orbit coupling."], "values": {"mean_charges_e": {"Sr": 1.41, "Ir": -1.06, "Pd": -0.61, "Ga": 0.13}, "mean_basin_volumes_Å3": {"Sr": 18.2, "Ir": 24.3, "Pd": 20.4, "Ga": 17.2}}, "structure": {"cell": {"a": 4.26, "c": 10.714}, "sites": [["Sr", "2a", 0, 0, 0], ["Ir", "2c", 0, 0.5, 0.25], ["Pd", "2d", 0, 0.5, 0.75], ["Ga", "4e", 0, 0, 0.3702]], "relaxed_in": "r²SCAN", "starting_structure": "a calculated one from the Alexandria database"}, "ground_state": {"method": "r²SCAN", "program": "our DFT code", "energy_above_hull_meV_per_atom": 30, "magnetic_order": "none"}, "run_times": {"this_property": ["Our DFT code, r²SCAN single point with Bader charges (5 atoms, 864 k-points): 32 s on 4 vCPUs (Intel Xeon)."]}}